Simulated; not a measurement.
{"formula": "Cs3KTe2", "space_group": "P-4m2", "property": "electric field gradients and quadrupole couplings", "method": {"name": "r²SCAN+rVV10", "program": "dft", "known_error": "In our tests on 74 crystals, 83 quadrupole couplings of various elements lay typically 10% from the measured ones, and within 25% four times in five, though small ones can be far off."}, "notes": ["The gradients are for atoms at rest. Vzz is the tensor's principal value of largest size. A coupling is the size of eQVzz/h, for the isotope's tabulated quadrupole moment Q (Stone, IAEA, INDC(NDS)-0833, 2021). A site's number counts its element's sites in the structure's order.", "Spin–orbit coupling is left out, which can move the gradients at and beside Te. In our tests it moved some heavy elements' by next to nothing, and Bi's in Bi₂Se₃ by over half.", "The remaining notes are on the crystal's structure and ground state.", "The gap in r²SCAN+rVV10 is typically 20 to 30% too narrow, by our tests.", "With spin–orbit coupling a gap in r²SCAN+rVV10 is usually too narrow, so it needn't be nearer the real one than the gap without."], "caution": "Some of these results are doubtful; see the notes after them.", "values": {"sites": {"Cs1": {"Vzz_1e21_V_per_m2": -2.02, "asymmetry": 0.0, "isotope": "133Cs", "quadrupole_coupling_size_MHz": 0.167, "highest_NQR_line_MHz": 0.036}, "Cs2": {"Vzz_1e21_V_per_m2": -1.25, "asymmetry": 0.0, "isotope": "133Cs", "quadrupole_coupling_size_MHz": 0.104, "highest_NQR_line_MHz": 0.022}, "Cs3": {"Vzz_1e21_V_per_m2": 2.35, "asymmetry": 0.0, "isotope": "133Cs", "quadrupole_coupling_size_MHz": 0.195, "highest_NQR_line_MHz": 0.042}, "K": {"Vzz_1e21_V_per_m2": 0.27, "asymmetry": 0.0, "Vzz_axis": "along c", "isotope": "39K", "quadrupole_coupling_size_MHz": 0.399, "highest_NQR_line_MHz": 0.199}, "Te": {"Vzz_1e21_V_per_m2": 5.4, "asymmetry": 0.98}}}, "structure": {"cell": {"a": 6.16, "c": 8.698}, "sites": [["Cs", "1a", 0, 0, 0], ["Cs", "1b", 0.5, 0.5, 0], ["Cs", "1c", 0.5, 0.5, 0.5], ["K", "1d", 0, 0, 0.5], ["Te", "2g", 0, 0.5, 0.2611]], "relaxed_in": "r²SCAN+rVV10", "starting_structure": "a calculated one from the Open Quantum Materials Database"}, "ground_state": {"method": "r²SCAN+rVV10", "program": "dft", "energy_above_hull_meV_per_atom": 56, "magnetic_order": "none"}, "notes_on_the_results": {"notes": ["Where the asymmetry is near 1, Vzz's sign and axis say little."]}, "run_times": {"this_property": ["r²SCAN+rVV10 single point with electric field gradients (6 atoms, 108 k-points): 21 s on 4 vCPUs (Intel Xeon)."]}}